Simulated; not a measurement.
{"series": "exchange with a surface group, as the face changes (reaction: B(C₂H₅)₃(g) + H* → B(C₂H₅)₂* + C₂H₆(g); crystal: GaN; cover of the other sites: H)", "what_changes": "the face", "about": "These values are gathered from the members' own records, and the series may have further members that aren't given here. A pair of members is compared in the methods that have both. The methods disagree on it if two put it in opposite orders, each by more than any stated margin, and it's otherwise too close to tell if one is within that margin. Signs are counted likewise. A percentage is null where the mean size is within the margin. Agreement between methods doesn't show that they're right.", "quantities": [{"quantity": "the barrier from the lowest earlier minimum on the surface to the saddle, in eV", "methods_and_checks": ["Plane-wave PAW DFT on slabs in the DFT code, with no zero-point terms. A learned potential proposed the structures, r²SCAN+rVV10 converged them, and any other method is a single point on those. This sort of step hasn't been checked against measurements. Where 17 of our saddles' energies from the gas were set against experiments, mostly for small molecules on silicon and metals, r²SCAN+rVV10 was off by 0.38 eV on average (70% of their mean size), and too low in 16. On the same structures the error was 0.30 eV (55%) in rev-vdW-DF2, 0.28 eV (51%) in RPBE. RPBE has no dispersion term, so can put a state that dispersion binds, as it does a large adsorbed molecule, far too high. The methods' agreement is therefore also counted without it."], "members": [{"member": "(000-1), at a surface N atom, with one top atom in four uncovered", "r²SCAN+rVV10": 1.6, "HSE06-D3(BJ)": 1.68, "rev-vdW-DF2": 1.53, "RPBE": 1.45, "ωB97M-V": 1.81}, {"member": "(0001), at a surface Ga atom, with one top atom in four uncovered", "note": "Its value was withheld."}, {"member": "(0001)-2×2 with N adatoms, at a surface N adatom", "note": "Its own record lists a doubt. Its barrier is out of a deeper well, in which a ligand has passed to the surface.", "r²SCAN+rVV10": 1.6, "HSE06-D3(BJ)": 1.68, "rev-vdW-DF2": 1.43, "RPBE": 1.47, "ωB97M-V": 1.86}], "agreement": {"margin": 0.03, "all methods but RPBE": {"on_each_member's_sign": {"agree": 2, "disagree": 0}, "on_each_pair's_order": {"agree": 0, "disagree": 1}}, "all methods": {"on_each_member's_sign": {"agree": 2, "disagree": 0}, "on_each_pair's_order": {"agree": 0, "disagree": 1}}, "HSE06-D3(BJ) against r²SCAN+rVV10": {"on_each_member's_sign": {"agree": 2, "disagree": 0}, "on_each_pair's_order": {"agree": 0, "disagree": 0, "too_close_to_tell": 1}, "mean_difference": 0.08, "mean_absolute_difference_as_percent_of_the_mean_size": 5.0, "mean_absolute_difference_in_changes_between_members_as_percent_of_their_mean_size": null}, "rev-vdW-DF2 against r²SCAN+rVV10": {"on_each_member's_sign": {"agree": 2, "disagree": 0}, "on_each_pair's_order": {"agree": 0, "disagree": 0, "too_close_to_tell": 1}, "mean_difference": -0.12, "mean_absolute_difference_as_percent_of_the_mean_size": 7.5, "mean_absolute_difference_in_changes_between_members_as_percent_of_their_mean_size": null}, "ωB97M-V against r²SCAN+rVV10": {"on_each_member's_sign": {"agree": 2, "disagree": 0}, "on_each_pair's_order": {"agree": 0, "disagree": 0, "too_close_to_tell": 1}, "mean_difference": 0.235, "mean_absolute_difference_as_percent_of_the_mean_size": 14.7, "mean_absolute_difference_in_changes_between_members_as_percent_of_their_mean_size": null}, "RPBE against r²SCAN+rVV10": {"on_each_member's_sign": {"agree": 2, "disagree": 0}, "on_each_pair's_order": {"agree": 0, "disagree": 0, "too_close_to_tell": 1}, "mean_difference": -0.14, "mean_absolute_difference_as_percent_of_the_mean_size": 8.8, "mean_absolute_difference_in_changes_between_members_as_percent_of_their_mean_size": null}}}, {"quantity": "the largest rise on the whole way from the reactants to the products, any desorption included, in eV", "methods_and_checks": ["Plane-wave PAW DFT on slabs in the DFT code, with no zero-point terms. A learned potential proposed the structures, r²SCAN+rVV10 converged them, and any other method is a single point on those. This sort of step hasn't been checked against measurements. Where 17 of our saddles' energies from the gas were set against experiments, mostly for small molecules on silicon and metals, r²SCAN+rVV10 was off by 0.38 eV on average (70% of their mean size), and too low in 16. On the same structures the error was 0.30 eV (55%) in rev-vdW-DF2, 0.28 eV (51%) in RPBE. RPBE has no dispersion term, so can put a state that dispersion binds, as it does a large adsorbed molecule, far too high. The methods' agreement is therefore also counted without it."], "members": [{"member": "(000-1), at a surface N atom, with one top atom in four uncovered", "r²SCAN+rVV10": 1.6, "HSE06-D3(BJ)": 1.68, "rev-vdW-DF2": 1.53, "RPBE": 2.15, "ωB97M-V": 1.81}, {"member": "(0001), at a surface Ga atom, with one top atom in four uncovered", "note": "Its value was withheld."}, {"member": "(0001)-2×2 with N adatoms, at a surface N adatom", "note": "Its own record lists a doubt. Its barrier is out of a deeper well, in which a ligand has passed to the surface.", "r²SCAN+rVV10": 1.6, "HSE06-D3(BJ)": 1.68, "rev-vdW-DF2": 1.43, "RPBE": 1.47, "ωB97M-V": 1.86}], "agreement": {"margin": 0.03, "all methods but RPBE": {"on_each_member's_sign": {"agree": 2, "disagree": 0}, "on_each_pair's_order": {"agree": 0, "disagree": 1}}, "all methods": {"on_each_member's_sign": {"agree": 2, "disagree": 0}, "on_each_pair's_order": {"agree": 0, "disagree": 1}}, "HSE06-D3(BJ) against r²SCAN+rVV10": {"on_each_member's_sign": {"agree": 2, "disagree": 0}, "on_each_pair's_order": {"agree": 0, "disagree": 0, "too_close_to_tell": 1}, "mean_difference": 0.08, "mean_absolute_difference_as_percent_of_the_mean_size": 5.0, "mean_absolute_difference_in_changes_between_members_as_percent_of_their_mean_size": null}, "rev-vdW-DF2 against r²SCAN+rVV10": {"on_each_member's_sign": {"agree": 2, "disagree": 0}, "on_each_pair's_order": {"agree": 0, "disagree": 0, "too_close_to_tell": 1}, "mean_difference": -0.12, "mean_absolute_difference_as_percent_of_the_mean_size": 7.5, "mean_absolute_difference_in_changes_between_members_as_percent_of_their_mean_size": null}, "ωB97M-V against r²SCAN+rVV10": {"on_each_member's_sign": {"agree": 2, "disagree": 0}, "on_each_pair's_order": {"agree": 0, "disagree": 0, "too_close_to_tell": 1}, "mean_difference": 0.235, "mean_absolute_difference_as_percent_of_the_mean_size": 14.7, "mean_absolute_difference_in_changes_between_members_as_percent_of_their_mean_size": null}, "RPBE against r²SCAN+rVV10": {"on_each_member's_sign": {"agree": 2, "disagree": 0}, "on_each_pair's_order": {"agree": 0, "disagree": 0, "too_close_to_tell": 1}, "mean_difference": 0.21, "mean_absolute_difference_as_percent_of_the_mean_size": 21.2, "mean_absolute_difference_in_changes_between_members_as_percent_of_their_mean_size": null}}}, {"quantity": "the saddle's energy from the gas, in eV", "methods_and_checks": ["Plane-wave PAW DFT on slabs in the DFT code, with no zero-point terms. A learned potential proposed the structures, r²SCAN+rVV10 converged them, and any other method is a single point on those. This sort of step hasn't been checked against measurements. Where 17 of our saddles' energies from the gas were set against experiments, mostly for small molecules on silicon and metals, r²SCAN+rVV10 was off by 0.38 eV on average (70% of their mean size), and too low in 16. On the same structures the error was 0.30 eV (55%) in rev-vdW-DF2, 0.28 eV (51%) in RPBE. RPBE has no dispersion term, so can put a state that dispersion binds, as it does a large adsorbed molecule, far too high. The methods' agreement is therefore also counted without it."], "members": [{"member": "(000-1), at a surface N atom, with one top atom in four uncovered", "r²SCAN+rVV10": 0.53, "HSE06-D3(BJ)": 0.42, "rev-vdW-DF2": 0.59, "RPBE": 2.15, "ωB97M-V": 0.6}, {"member": "(0001), at a surface Ga atom, with one top atom in four uncovered", "note": "Its value was withheld."}, {"member": "(0001)-2×2 with N adatoms, at a surface N adatom", "note": "Its own record lists a doubt. Its barrier is out of a deeper well, in which a ligand has passed to the surface.", "r²SCAN+rVV10": -0.7, "HSE06-D3(BJ)": -0.9, "rev-vdW-DF2": -0.42, "RPBE": 1.04, "ωB97M-V": -0.81}], "agreement": {"margin": 0.03, "all methods but RPBE": {"on_each_member's_sign": {"agree": 2, "disagree": 0}, "on_each_pair's_order": {"agree": 1, "disagree": 0}}, "all methods": {"on_each_member's_sign": {"agree": 1, "disagree": 1}, "on_each_pair's_order": {"agree": 1, "disagree": 0}}, "HSE06-D3(BJ) against r²SCAN+rVV10": {"on_each_member's_sign": {"agree": 2, "disagree": 0}, "on_each_pair's_order": {"agree": 1, "disagree": 0}, "mean_difference": -0.155, "mean_absolute_difference_as_percent_of_the_mean_size": 25.2, "mean_absolute_difference_in_changes_between_members_as_percent_of_their_mean_size": 7.3}, "rev-vdW-DF2 against r²SCAN+rVV10": {"on_each_member's_sign": {"agree": 2, "disagree": 0}, "on_each_pair's_order": {"agree": 1, "disagree": 0}, "mean_difference": 0.17, "mean_absolute_difference_as_percent_of_the_mean_size": 27.6, "mean_absolute_difference_in_changes_between_members_as_percent_of_their_mean_size": 17.9}, "ωB97M-V against r²SCAN+rVV10": {"on_each_member's_sign": {"agree": 2, "disagree": 0}, "on_each_pair's_order": {"agree": 1, "disagree": 0}, "mean_difference": -0.02, "mean_absolute_difference_as_percent_of_the_mean_size": 14.6, "mean_absolute_difference_in_changes_between_members_as_percent_of_their_mean_size": 14.6}, "RPBE against r²SCAN+rVV10": {"on_each_member's_sign": {"agree": 1, "disagree": 1}, "on_each_pair's_order": {"agree": 1, "disagree": 0}, "mean_difference": 1.68, "mean_absolute_difference_as_percent_of_the_mean_size": 273.2, "mean_absolute_difference_in_changes_between_members_as_percent_of_their_mean_size": 9.8}}}, {"quantity": "the adsorption energy, in eV", "methods_and_checks": ["Plane-wave PAW DFT on slabs in the DFT code, with no zero-point terms. A learned potential proposed the structures, r²SCAN+rVV10 converged them, and any other method is a single point on those. This sort of step hasn't been checked against measurements. Where 17 of our saddles' energies from the gas were set against experiments, mostly for small molecules on silicon and metals, r²SCAN+rVV10 was off by 0.38 eV on average (70% of their mean size), and too low in 16. On the same structures the error was 0.30 eV (55%) in rev-vdW-DF2, 0.28 eV (51%) in RPBE. RPBE has no dispersion term, so can put a state that dispersion binds, as it does a large adsorbed molecule, far too high. The methods' agreement is therefore also counted without it."], "members": [{"member": "(000-1), at a surface N atom, with one top atom in four uncovered", "r²SCAN+rVV10": -1.08, "HSE06-D3(BJ)": -1.26, "rev-vdW-DF2": -0.94, "RPBE": 0.7, "ωB97M-V": -1.22}, {"member": "(0001), at a surface Ga atom, with one top atom in four uncovered", "note": "Its own record lists a doubt.", "r²SCAN+rVV10": -0.68, "HSE06-D3(BJ)": -0.8, "rev-vdW-DF2": -0.57, "RPBE": 0.46, "ωB97M-V": -0.79}, {"member": "(0001)-2×2 with N adatoms, at a surface N adatom", "note": "Its own record lists a doubt. In its adsorbed state a bond of the surface's own has already changed. Its barrier is out of a deeper well, in which a ligand has passed to the surface.", "r²SCAN+rVV10": -1.39, "HSE06-D3(BJ)": -1.63, "rev-vdW-DF2": -1.21, "RPBE": 0.2, "ωB97M-V": -1.52}], "agreement": {"margin": 0.03, "all methods but RPBE": {"on_each_member's_sign": {"agree": 3, "disagree": 0}, "on_each_pair's_order": {"agree": 3, "disagree": 0}}, "all methods": {"on_each_member's_sign": {"agree": 0, "disagree": 3}, "on_each_pair's_order": {"agree": 2, "disagree": 1}}, "HSE06-D3(BJ) against r²SCAN+rVV10": {"on_each_member's_sign": {"agree": 3, "disagree": 0}, "on_each_pair's_order": {"agree": 3, "disagree": 0}, "mean_difference": -0.18, "mean_absolute_difference_as_percent_of_the_mean_size": 17.1, "mean_absolute_difference_in_changes_between_members_as_percent_of_their_mean_size": 16.9}, "rev-vdW-DF2 against r²SCAN+rVV10": {"on_each_member's_sign": {"agree": 3, "disagree": 0}, "on_each_pair's_order": {"agree": 3, "disagree": 0}, "mean_difference": 0.143, "mean_absolute_difference_as_percent_of_the_mean_size": 13.7, "mean_absolute_difference_in_changes_between_members_as_percent_of_their_mean_size": 9.9}, "ωB97M-V against r²SCAN+rVV10": {"on_each_member's_sign": {"agree": 3, "disagree": 0}, "on_each_pair's_order": {"agree": 3, "disagree": 0}, "mean_difference": -0.127, "mean_absolute_difference_as_percent_of_the_mean_size": 12.1, "mean_absolute_difference_in_changes_between_members_as_percent_of_their_mean_size": 4.2}, "RPBE against r²SCAN+rVV10": {"on_each_member's_sign": {"agree": 0, "disagree": 3}, "on_each_pair's_order": {"agree": 2, "disagree": 1}, "mean_difference": 1.5, "mean_absolute_difference_as_percent_of_the_mean_size": 143.2, "mean_absolute_difference_in_changes_between_members_as_percent_of_their_mean_size": 90.1}}}, {"quantity": "the reaction energy, in eV", "methods_and_checks": ["Plane-wave PAW DFT on slabs in the DFT code, with no zero-point terms. A learned potential proposed the structures, r²SCAN+rVV10 converged them, and any other method is a single point on those. This sort of step hasn't been checked against measurements. Where 17 of our saddles' energies from the gas were set against experiments, mostly for small molecules on silicon and metals, r²SCAN+rVV10 was off by 0.38 eV on average (70% of their mean size), and too low in 16. On the same structures the error was 0.30 eV (55%) in rev-vdW-DF2, 0.28 eV (51%) in RPBE. RPBE has no dispersion term, so can put a state that dispersion binds, as it does a large adsorbed molecule, far too high. The methods' agreement is therefore also counted without it."], "members": [{"member": "(000-1), at a surface N atom, with one top atom in four uncovered", "r²SCAN+rVV10": -0.96, "HSE06-D3(BJ)": -1.07, "rev-vdW-DF2": -0.89, "RPBE": -0.11, "ωB97M-V": -1.05}, {"member": "(0001), at a surface Ga atom, with one top atom in four uncovered", "note": "Its own record lists a doubt.", "r²SCAN+rVV10": -0.69, "HSE06-D3(BJ)": -0.8, "rev-vdW-DF2": -0.52, "RPBE": 0.38, "ωB97M-V": -0.77}, {"member": "(0001)-2×2 with N adatoms, at a surface N adatom", "note": "Its own record lists a doubt. Its barrier is out of a deeper well, in which a ligand has passed to the surface.", "r²SCAN+rVV10": -1.38, "HSE06-D3(BJ)": -1.5, "rev-vdW-DF2": -1.29, "RPBE": -0.67, "ωB97M-V": -1.46}], "agreement": {"margin": 0.03, "all methods but RPBE": {"on_each_member's_sign": {"agree": 3, "disagree": 0}, "on_each_pair's_order": {"agree": 3, "disagree": 0}}, "all methods": {"on_each_member's_sign": {"agree": 2, "disagree": 1}, "on_each_pair's_order": {"agree": 3, "disagree": 0}}, "HSE06-D3(BJ) against r²SCAN+rVV10": {"on_each_member's_sign": {"agree": 3, "disagree": 0}, "on_each_pair's_order": {"agree": 3, "disagree": 0}, "mean_difference": -0.113, "mean_absolute_difference_as_percent_of_the_mean_size": 11.2, "mean_absolute_difference_in_changes_between_members_as_percent_of_their_mean_size": 1.4}, "rev-vdW-DF2 against r²SCAN+rVV10": {"on_each_member's_sign": {"agree": 3, "disagree": 0}, "on_each_pair's_order": {"agree": 3, "disagree": 0}, "mean_difference": 0.11, "mean_absolute_difference_as_percent_of_the_mean_size": 10.9, "mean_absolute_difference_in_changes_between_members_as_percent_of_their_mean_size": 14.5}, "ωB97M-V against r²SCAN+rVV10": {"on_each_member's_sign": {"agree": 3, "disagree": 0}, "on_each_pair's_order": {"agree": 3, "disagree": 0}, "mean_difference": -0.0833, "mean_absolute_difference_as_percent_of_the_mean_size": 8.3, "mean_absolute_difference_in_changes_between_members_as_percent_of_their_mean_size": 1.4}, "RPBE against r²SCAN+rVV10": {"on_each_member's_sign": {"agree": 2, "disagree": 1}, "on_each_pair's_order": {"agree": 3, "disagree": 0}, "mean_difference": 0.877, "mean_absolute_difference_as_percent_of_the_mean_size": 86.8, "mean_absolute_difference_in_changes_between_members_as_percent_of_their_mean_size": 52.2}}}]}